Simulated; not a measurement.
{"material": "A free film of polar orthorhombic (Pca2₁) Hf0.5Zr0.5O2 with (001) faces, 6 layers of cations thick, in a 1×2 cell, at its crystal's own lattice, with 2 × (OH⁻ added on the polarisation's positive face and H⁺ added on its negative one) in the cell, doped with 1 × (2 N for O and 1 O vacancy) in the cell", "series": ["A free film of a compound in the phase polar orthorhombic (Pca2₁) with (001) faces, 6 layers of cations thick, in a 1×2 cell, at its crystal's own lattice, with 2 × (OH⁻ added on the polarisation's positive face and H⁺ added on its negative one) in the cell, doped with 1 × (2 N for O and 1 O vacancy) in the cell. What changes is the compound.", "A free film of Hf0.5Zr0.5O2, 6 layers of cations thick, with 4 in each, at its crystal's own lattice, doped with 1 × (2 N for O and 1 O vacancy) in the cell. What changes is the phase and its face.", "A free film of polar orthorhombic (Pca2₁) Hf0.5Zr0.5O2 with (001) faces, 6 layers of cations thick, in a 1×2 cell, at its crystal's own lattice, with 2 × (OH⁻ added on the polarisation's positive face and H⁺ added on its negative one) in the cell, doped with 1 × (a dopant's neutral group) in the cell. What changes is the dopant."], "method": "Plane-wave PAW DFT in VASP 6.6.1, with static nuclei and a 600 eV cutoff, on a neutral periodic film of Zr12Hf12O47H4N2 with 14 Å of vacuum and a dipole correction. It was cut from the crystal's r²SCAN+rVV10 structure (indexed on a cell of 5.249, 5.038 and 5.061 Å at 90.0°, 90.0° and 90.0°), with a face of 5.038 × 10.498 Å at 90.0°. Hf and Zr fill alternate planes, which cross the film. Energies are on a 2×1 k-mesh that is shifted off Γ. Levels are on a 2×1 one with Γ, which can miss a band's edge, and so are HSE06's energies, as differences from r²SCAN+rVV10's. One-shot HSE06 is HSE06's energy and levels on r²SCAN+rVV10's orbitals, without self-consistency. There is no vibrational energy, substrate or electrode. The cell has 24 cation sites, 4 in each layer, so the dopants aren't dilute. At each depth the learned potential PET-MAD, with an electrostatic term of ours, searched their sites and surroundings, from the undoped film's r²SCAN+rVV10 structure. The dopants stay in the named layers of cations, or for an anion beside them, and anything that only balances their charge may lie about a layer further. The middle is only 2 layers under a face's, so it isn't the bulk. It is both central layers, which dopants may share, so the sign of the vacuum's step there can depend on which the search took. The faces' water and hydroxyls start as in the undoped film. Their protons may move, and their O may be replaced or taken, but they weren't otherwise searched again. A vacancy is the undoped film's site that ends empty, so one at an adsorbed water's or hydroxyl's place means that this has filled the vacancy in the lattice. r²SCAN+rVV10 relaxed the lowest few, with every atom free and steps from PET-MAD, and the other functionals' values are single points on the lowest that keeps the phase, or failing that the lowest. For the solution energy the undoped film takes up 2 NH3 and gives off 3 H2O, with molecules as free ones at 0 K. By our own mark, a doped film keeps its phase if the bonds of the half of its cations that lie furthest from the dopants are, as vectors, within 0.16 Å of the undoped film's on average.", "known_errors": ["r²SCAN+rVV10's segregation energies, against 4 estimated from annealed surfaces (Y in ZrO2 and Al2O3, Ca in MgO and Mg in Al2O3): 143% off on average (our mark is 50%), and 3 are too large in size; 4 of 4 have the right sign. This missed our marks. Their trends across dopants, and the solution energies, are unchecked.", "The crystals' ionisation energies in HSE06, one-shot or self-consistent, against 9 from photoemission on oxides and GaN: 7% off on average (our mark is 10%), and 3 are too large in size; the changes between them are 71% off (mark 50%), and 24 of 27 go the right way. This missed our marks.", "A search with twice the effort, from another seed, found a lower form, by over 0.05 eV a cell, in 3 of 35 of the dopants' depths that keep their phase. The largest gain was 1.05 eV a cell, or 70% of their mean solution energy.", "With hydrogen on the faces, the levels depend on which of several nearly tied arrangements is lowest. In 33 of our first 94 watered films with several forms, those within 0.1 eV of each other differed by over 0.5 eV in the vacuum's step, and by up to 1.9 eV, or 30% of an ionisation energy.", "In PBEsol, Quantum ESPRESSO's energies for each area differ from VASP's by 1.1% on average, in 82 of our bare films.", "On average over the 306 of our bare Hf0.5Zr0.5O2 films that had both, one-shot HSE06 differs from self-consistent HSE06 by 0.2% in the energy for each area, +0.05 eV (+0.6%) in the ionisation energy and +0.13 eV (+2.4%) in the gap.", "A dopant's own empty level may be further off. One-shot gaps are wider than self-consistent ones by 10% in TiO2, 32% in CeO2, and within 5% of them in our other compounds that had both.", "A doped film often has several nearly tied forms, and which is lowest can change the vacuum's step by 1 eV, or as much as its whole size."], "doubts": ["Some of these results are doubtful; see the notes after them."], "thickness_at_the_crystal's_density_nm": 1.52, "the_polarisation's_positive_face": "bottom", "segregation_energy_eV_per_N": {"about": "The film's energy with the dopants there, over that with them in its middle.", "in the top layer": {"r²SCAN+rVV10": -0.997, "r²SCAN": -0.966, "PBEsol": -0.923, "LDA": -1.001, "one-shot HSE06": -0.917, "methods_agree_on_the_sign": "yes"}, "in the bottom layer": {"r²SCAN+rVV10": -0.732, "r²SCAN": -0.735, "PBEsol": -0.656, "LDA": -0.657, "one-shot HSE06": -0.698, "methods_agree_on_the_sign": "yes"}}, "about_the_edges": "Against the vacuum beside each face. The film's own edges are its last filled and first empty levels, wherever in the film they lie.", "the_undoped_film's_own_edges_eV": {"r²SCAN+rVV10": {"top": {"ionisation_energy": 5.89, "electron_affinity": 1.69}, "bottom": {"ionisation_energy": 6.86, "electron_affinity": 2.65}, "gap": 4.21}, "one-shot HSE06": {"top": {"ionisation_energy": 6.64, "electron_affinity": 1.31}, "bottom": {"ionisation_energy": 7.61, "electron_affinity": 2.27}, "gap": 5.33}}, "about_the_sites": "Coordinations are Hoppe's effective ones, with their weighted bond lengths, and charges are Bader's. A vacancy's place is the undoped film's O site that is left over when the others are paired with the doped film's anions. Those often move so that two or more sites share the vacancy, and another of them, a few Å away, could then as well have been given.", "with_the_dopants": {"in the top layer": {"search": "PET-MAD relaxed 1639 starts, of which 8 left the phase, and r²SCAN+rVV10 relaxed 5. Of PET-MAD's starts, 1 came from the forms that like dopants or hosts take. The others ended +0.01, +1.03, +1.03 and +1.04 eV from this one.", "r²SCAN+rVV10_change_in_the_bonds_far_from_them_A": 0.01, "that_change_in_each_layer_from_the_top_A": [0.69, 0.25, 0.06, 0.02, 0.01, 0.0], "solution_energy_eV_per_N": {"r²SCAN+rVV10": 2.036, "r²SCAN": 1.98, "PBEsol": 1.761, "LDA": 1.967, "one-shot HSE06": 1.78, "methods_agree_on_the_sign": "yes"}, "change_from_the_undoped_film_in_the_top's_vacuum_over_the_bottom's_eV": {"r²SCAN+rVV10": 1.06, "r²SCAN": 1.05, "PBEsol": 1.01, "LDA": 1.03}, "the_film's_own_edges_eV": {"r²SCAN+rVV10": {"top": {"ionisation_energy": 6.55, "electron_affinity": 2.74}, "bottom": {"ionisation_energy": 6.46, "electron_affinity": 2.65}, "gap": 3.81}, "one-shot HSE06": {"top": {"ionisation_energy": 7.23, "electron_affinity": 2.33}, "bottom": {"ionisation_energy": 7.14, "electron_affinity": 2.24}, "gap": 4.9}}, "r²SCAN+rVV10_sites": [{"what": "N", "depth_under_the_top_layer_A": 1.12, "as": "1 N on 4 cations at 2.18 Å, -1.73 e"}, {"what": "O vacancy", "depth_under_the_top_layer_A": -1.28, "distances_to_those_before_A": [4.09]}, {"what": "N", "depth_under_the_top_layer_A": -1.42, "distances_to_those_before_A": [3.31, 2.37], "as": "1 NH2 on 2 cations at 2.33 Å, -0.62 e"}]}, "in the middle": {"search": "PET-MAD relaxed 1272 starts, of which 351 left the phase, and r²SCAN+rVV10 relaxed 9. Of PET-MAD's starts, 4 came from the forms that like dopants or hosts take. DFT was given 3 of its starts since a like film or a separate search had ended in that form. The others ended -0.53 (out of the phase), -0.39 (out of the phase), -0.30 (out of the phase), -0.24 (out of the phase), -0.10 (out of the phase), -0.10 (out of the phase), +1.14 and +1.14 eV from this one.", "r²SCAN+rVV10_change_in_the_bonds_far_from_them_A": 0.07, "that_change_in_each_layer_from_the_top_A": [0.39, 0.42, 0.28, 0.17, 0.05, 0.03], "solution_energy_eV_per_N": {"r²SCAN+rVV10": 3.033, "r²SCAN": 2.946, "PBEsol": 2.684, "LDA": 2.968, "one-shot HSE06": 2.698, "methods_agree_on_the_sign": "yes"}, "change_from_the_undoped_film_in_the_top's_vacuum_over_the_bottom's_eV": {"r²SCAN+rVV10": 0.15, "r²SCAN": 0.15, "PBEsol": 0.14, "LDA": 0.14}, "the_film's_own_edges_eV": {"r²SCAN+rVV10": {"top": {"ionisation_energy": 5.08, "electron_affinity": 1.97}, "bottom": {"ionisation_energy": 5.88, "electron_affinity": 2.77}, "gap": 3.11}, "one-shot HSE06": {"top": {"ionisation_energy": 5.62, "electron_affinity": 1.49}, "bottom": {"ionisation_energy": 6.42, "electron_affinity": 2.29}, "gap": 4.13}}, "r²SCAN+rVV10_sites": [{"what": "N", "depth_under_the_top_layer_A": 6.29, "as": "1 N on 4 cations at 2.14 Å, -1.69 e"}, {"what": "N", "depth_under_the_top_layer_A": 5.62, "distances_to_those_before_A": [3.75], "as": "1 N on 3 cations at 2.08 Å, -1.65 e"}, {"what": "O vacancy", "depth_under_the_top_layer_A": 1.24, "distances_to_those_before_A": [5.57, 5.18]}]}, "in the bottom layer": {"search": "PET-MAD relaxed 1341 starts, of which 1 left the phase, and r²SCAN+rVV10 relaxed 5. Of PET-MAD's starts, 1 came from the forms that like dopants or hosts take. The others ended +0.15, +0.74, +0.84 and +0.86 eV from this one.", "r²SCAN+rVV10_change_in_the_bonds_far_from_them_A": 0.01, "that_change_in_each_layer_from_the_top_A": [0.0, 0.01, 0.01, 0.04, 0.13, 0.53], "solution_energy_eV_per_N": {"r²SCAN+rVV10": 2.301, "r²SCAN": 2.211, "PBEsol": 2.027, "LDA": 2.311, "one-shot HSE06": 2.0, "methods_agree_on_the_sign": "yes"}, "change_from_the_undoped_film_in_the_top's_vacuum_over_the_bottom's_eV": {"r²SCAN+rVV10": -0.36, "r²SCAN": -0.36, "PBEsol": -0.32, "LDA": -0.3}, "the_film's_own_edges_eV": {"r²SCAN+rVV10": {"top": {"ionisation_energy": 5.57, "electron_affinity": 1.82}, "bottom": {"ionisation_energy": 6.9, "electron_affinity": 3.15}, "gap": 3.75}, "one-shot HSE06": {"top": {"ionisation_energy": 6.22, "electron_affinity": 1.4}, "bottom": {"ionisation_energy": 7.54, "electron_affinity": 2.72}, "gap": 4.82}}, "r²SCAN+rVV10_sites": [{"what": "N", "depth_under_the_top_layer_A": 11.64, "as": "1 N on 4 cations at 2.19 Å, -1.69 e"}, {"what": "O vacancy", "depth_under_the_top_layer_A": 12.68, "distances_to_those_before_A": [5.02]}, {"what": "N", "depth_under_the_top_layer_A": 14.01, "distances_to_those_before_A": [3.49, 4.11], "as": "1 NH2 on 2 cations at 2.29 Å, -0.62 e"}]}}, "r²SCAN+rVV10_structure_with_the_dopants_in_the_top_layer": {"cell_A": [[5.038, 0.0, 0.0], [-0.003, 10.498, 0.0], [0.0, 0.0, 30.5]], "fractional_positions": {"H": "0.5724 0.3858 0.7709; 0.3627 0.4954 0.7553; 0.6855 0.4699 0.2417; 0.2965 0.1933 0.2291", "N": "0.5005 0.4319 0.7440; 0.5034 0.6346 0.6609", "O": "0.5115 0.1537 0.7360; 0.5375 0.8809 0.7358; 0.9971 0.6644 0.7169; 0.9542 0.1822 0.6778; 0.0600 0.9298 0.6754; 0.0832 0.4359 0.6742; 0.5623 0.3713 0.6572; 0.4692 0.1239 0.6541; 0.5490 0.8870 0.6521; 0.9429 0.5783 0.5963; 0.0926 0.3257 0.5932; 0.0800 0.8241 0.5926; 0.9339 0.0736 0.5909; 0.5575 0.3944 0.5747; 0.4694 0.1416 0.5729; 0.4648 0.6411 0.5724; 0.5388 0.8937 0.5705; 0.0840 0.4497 0.5114; 0.9241 0.6960 0.5110; 0.9287 0.1972 0.5108; 0.0786 0.9462 0.5089; 0.5512 0.3809 0.4915; 0.4622 0.1278 0.4900; 0.4669 0.6288 0.4897; 0.5489 0.8807 0.4883; 0.0891 0.3243 0.4320; 0.0993 0.8201 0.4289; 0.9272 0.0724 0.4283; 0.9264 0.5721 0.4281; 0.5431 0.3946 0.4089; 0.4596 0.1388 0.4080; 0.4647 0.6416 0.4054; 0.5590 0.8924 0.4042; 0.8957 0.2122 0.3537; 0.0890 0.9485 0.3506; 0.9298 0.7001 0.3491; 0.0776 0.4547 0.3489; 0.4326 0.1377 0.3269; 0.5336 0.3817 0.3266; 0.5489 0.8883 0.3187; 0.4686 0.6316 0.3182; 0.8704 0.0691 0.2835; 0.0574 0.3187 0.2712; 0.1211 0.8340 0.2664; 0.9304 0.5840 0.2636; 0.5331 0.4118 0.2431; 0.4208 0.1324 0.2413", "Zr": "0.2969 0.7849 0.6986; 0.3076 0.2643 0.6969; 0.7560 0.2423 0.6148; 0.7203 0.7475 0.6110; 0.2763 0.2773 0.5321; 0.2698 0.7775 0.5296; 0.7377 0.2423 0.4488; 0.7472 0.7451 0.4479; 0.2591 0.2778 0.3693; 0.2974 0.7807 0.3643; 0.8053 0.7477 0.2896; 0.7028 0.2459 0.2837", "Hf": "0.7033 0.0215 0.6980; 0.7611 0.5243 0.6964; 0.2897 0.4950 0.6175; 0.2687 0.9924 0.6132; 0.7387 0.5253 0.5324; 0.7361 0.0286 0.5303; 0.2708 0.4959 0.4503; 0.2747 0.9931 0.4476; 0.7202 0.5244 0.3667; 0.7353 0.0353 0.3636; 0.2339 0.0073 0.2874; 0.2360 0.4810 0.2862"}}, "notes_on_the_results": {"doubts": ["With the host's own atoms put back, the film with the dopants in the top layer relaxes in PET-MAD to 0.45 eV over the undoped film, so its values probably include a lasting rearrangement of the host or its protons.", "The film with the dopants in the middle is only metastable. Another, in which the bonds far from them change by 0.35 Å, lies 0.53 eV a cell lower in r²SCAN+rVV10. No barrier towards the lower film was calculated, so this one may only rest on a shoulder on the way there.", "PET-MAD hasn't shown that the film with the dopants in the middle returns to its phase with the host's own atoms put back, so its values may include a lasting rearrangement of the host.", "With the host's own atoms put back, the film with the dopants in the bottom layer relaxes in PET-MAD to 0.63 eV over the undoped film, so its values probably include a lasting rearrangement of the host or its protons.", "With the dopants in the middle, the bonds of a face's layer change by 0.39 Å, though the film passes our mark, so the values that count from it include that rearrangement.", "The undoped film may have such a lower form too, whether or not its own record has found one, so this doesn't show that the dopants cause it."]}, "run_times": ["a crystal's r²SCAN+rVV10 relaxation in VASP, with steps from PET-MAD (12 atoms): 219 s on 16 vCPUs (AMD EPYC).", "a search of the faces with the learned potential PET-MAD, 4 runs (36 to 78 atoms): 232 to 714 s each on 16 vCPUs (AMD EPYC).", "a film's r²SCAN+rVV10 relaxation in VASP, with steps from PET-MAD, 27 runs (77 to 78 atoms): 510 to 2,438 s each on 16 vCPUs (AMD EPYC, Intel Xeon).", "a search of the dopants' sites with the learned potential PET-MAD, 16 runs (77 atoms): 331 to 1,992 s each on 32 vCPUs (AMD EPYC, Intel Xeon).", "a search of the dopants' sites with the learned potential PET-MAD, 4 runs (77 atoms): 35 to 118 s each on 8 vCPUs (AMD EPYC, Intel Xeon).", "a film's single points in VASP, in r²SCAN+rVV10, r²SCAN, PBEsol and the LDA, with Bader's charges by critic2, 4 runs (77 to 78 atoms): 1,509 to 1,858 s each on 16 vCPUs (AMD EPYC, Intel Xeon).", "a film's r²SCAN+rVV10 single point in VASP, as a triplet, 4 runs (77 to 78 atoms): 2,106 to 4,139 s each on 16 vCPUs (AMD EPYC, Intel Xeon).", "a film's one-shot HSE06 single point in VASP, after one in r²SCAN+rVV10, 4 runs (77 to 78 atoms): 636 to 989 s each on 32 vCPUs (AMD EPYC, Intel Xeon).", "a crystal's single points in VASP, in r²SCAN+rVV10, r²SCAN, PBEsol and the LDA, with Bader's charges by critic2 (24 atoms): 470 s on 8 vCPUs (AMD EPYC).", "a crystal's one-shot HSE06 single point in VASP, after one in r²SCAN+rVV10 (24 atoms): 182 s on 16 vCPUs (AMD EPYC).", "a molecule's r²SCAN+rVV10 relaxation in VASP, and its single points in the other functionals, 2 runs (3 to 4 atoms): 344 to 457 s each on 16 vCPUs (AMD EPYC, Intel Xeon)."]}